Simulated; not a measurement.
{"formula": "Ge5Si11", "space_group": "Cm", "property": "point defect", "of": {"defect": "B on Ge's site", "site": ["Ge", "2a", 0.528, 0, 0.6073]}, "method": {"name": "HSE06 supercell at one k-point, with the atoms held where r²SCAN left them after a search in PBEsol, and corrected for its size", "program": "VASP 6.6.1, with our DFT code for the band gap and the permittivities, and pydefect 0.10.1 for the correction"}, "notes": ["Only the nearest neighbours are listed, so longer bonds may be left out.", "A shallow level's depth isn't the hybrid's own, since the model takes its mass and permittivity from the study in r²SCAN."], "caution": "Some of these results are doubtful; see the notes after them.", "values": {"host_band_gap_eV": 1.05, "stable_charges": [0, -1], "transition_levels": [{"charges": "0/-1", "above_valence_band_eV": 0.02, "below_conduction_band_eV": 1.03, "kind": "shallow acceptor"}]}, "structure": {"cell": {"a": 27.809, "b": 3.895, "c": 13.492, "beta": 113.83}, "sites": [["Ge", "2a", 0, 0, 0], ["Ge", "2a", 0.028, 0, 0.3565], ["Ge", "2a", 0.1241, 0, 0.4375], ["Ge", "2a", 0.4036, 0, 0.1725], ["Ge", "2a", 0.528, 0, 0.6073], ["Ge", "2a", 0.6534, 0, 0.0443], ["Ge", "2a", 0.7478, 0, 0.6263], ["Ge", "2a", 0.7795, 0, 0.4808], ["Ge", "2a", 0.8702, 0, 0.0582], ["Ge", "2a", 0.9038, 0, 0.9169], ["Si", "2a", 0.0295, 0, 0.8557], ["Si", "2a", 0.1222, 0, 0.9321], ["Si", "2a", 0.1537, 0, 0.7935], ["Si", "2a", 0.1549, 0, 0.2944], ["Si", "2a", 0.2475, 0, 0.3697], ["Si", "2a", 0.2467, 0, 0.8731], ["Si", "2a", 0.279, 0, 0.2312], ["Si", "2a", 0.2797, 0, 0.7366], ["Si", "2a", 0.372, 0, 0.3137], ["Si", "2a", 0.3721, 0, 0.8071], ["Si", "2a", 0.4039, 0, 0.6694], ["Si", "2a", 0.497, 0, 0.7498], ["Si", "2a", 0.4976, 0, 0.2463], ["Si", "2a", 0.5304, 0, 0.1109], ["Si", "2a", 0.623, 0, 0.1881], ["Si", "2a", 0.6228, 0, 0.6863], ["Si", "2a", 0.6539, 0, 0.5482], ["Si", "2a", 0.7482, 0, 0.1236], ["Si", "2a", 0.7762, 0, 0.9805], ["Si", "2a", 0.8741, 0, 0.5619], ["Si", "2a", 0.9033, 0, 0.4206], ["Si", "2a", 0.9959, 0, 0.4966]], "relaxed_in": "r²SCAN", "starting_structure": "a calculated one from the Open Quantum Materials Database"}, "ground_state": {"method": "r²SCAN", "program": "our DFT code", "energy_above_hull_meV_per_atom": 7, "magnetic_order": "none"}, "notes_on_the_results": {"notes": ["Charges from +1 to −1 were calculated, in a supercell of 96 atoms whose images lie 11.7 Å apart. There, at one mean-value k-point, away from Γ, VASP relaxed ten defect structures with PBEsol, and then, with r²SCAN, the best at each charge that the defect held. A relaxation stops, often at its first step in the second functional, once it is predicted to gain under 4 meV more in the first or 8 meV in the second, and that gain is counted. One that runs out of steps may have up to 50 meV left. The size correction (after Kumagai and Oba) uses a static permittivity of 12.6 to 12.7 by axis. Of three sites it is on the one that is lowest at a charge of −1, by 0.04 and 0.12 eV in PBEsol. Its other charges were started only there, and on another site its levels may differ. Of the ten sites that Ge has, only three were calculated.", "VASP then ran HSE06 on two of the defect's structures and on the perfect cell, with the atoms held. Those are the states that were stable in r²SCAN or might become so, and the hybrid hasn't tested any other charge. The valence-band top is the perfect cell's highest level, moved by r²SCAN's step from its k-point to the true top, and the gap of 1.0 eV is HSE06's by our DFT code.", "As the Fermi level rises through the gap, the defect's charge goes from 0 to −1. (0/−1) is shallow: no deeper state of its hole was found, and a hydrogen-like model with a calculated band mass of 0.27 free-electron masses binds it by roughly 0.023 eV. No positive state was found to be stable in the gap.", "Counting from the valence-band top, the study from r²SCAN's energies, in the same gap, has (0/−1) shallow, about 0.023 eV from the valence-band top by a hydrogen-like model.", "At a charge of −1, it has 4 Si at 2.09 Å, where Ge had 4 Si at 2.40 Å.", "In HSE06 some of the charge is in a band at a charge of 0, so that state is left out.", "These further numbers aren't settled. A state at a charge of 0 isn't counted, since some of the charge is in a band. If it is counted, then by HSE06's own states, at 0 and −1, (0/−1) lies 0.05 eV above the valence-band top. The energy of so spread a hole depends on the cell. At its one k-point, the perfect crystal's highest filled level lies 0.19 eV below the valence-band top, and the hole gains up to 0.07 eV by exchange with itself.", "The remaining notes are on the crystal's structure and ground state.", "At its size, the gap in r²SCAN is typically 20 to 40% too narrow, by our tests, and can be under half the real one."], "on_the_method": {"known_error": "Only two deep acceptors' levels were checked, which were 0.06 and 0.13 eV deeper than measured."}}, "run_times": {"this_property": ["Our DFT code, r²SCAN single point (32 atoms, 20 k-points): 22 s on 4 vCPUs (AMD EPYC).", "Our DFT code, HSE06 single point with band energies (32 atoms, 20 k-points, bands at 3 k-points): 5.2 min on 32 vCPUs (AMD EPYC).", "Our DFT code, r²SCAN single point with band energies (32 atoms, 48 k-points, bands at 4 k-points): 17 s on 16 vCPUs (AMD EPYC).", "Our DFT code, r²SCAN DFPT Γ-point phonons, permittivity and Born charges with their ground state (32 atoms, 80 k-points, further k-points of its own for the field's response): 23 min on 16 vCPUs (AMD EPYC).", "pydefect, finite-size charge corrections, 10 runs: 2 to 4 s each on 4 vCPUs (AMD EPYC), summing to 31 s.", "Its runs, timed or not, include those on the perfect crystal, and the semilocal search for the defect's structures."]}}